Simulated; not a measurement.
{"formula": "Cs3As2Cl9", "space_group": "P-3m1", "property": "electric field gradients and quadrupole couplings", "method": {"name": "r²SCAN+rVV10", "program": "dft", "known_error": "In our tests on 74 crystals, 83 quadrupole couplings of various elements lay typically 10% from the measured ones, and within 25% four times in five, though small ones can be far off."}, "notes": ["The gradients are for atoms at rest. Vzz is the tensor's principal value of largest size. A coupling is the size of eQVzz/h, for the isotope's tabulated quadrupole moment Q (Stone, IAEA, INDC(NDS)-0833, 2021). A site's number counts its element's sites in the structure's order.", "The remaining notes are on the crystal's structure and ground state.", "The gap of a halide in r²SCAN+rVV10 is typically 25 to 35% too narrow, by our tests."], "structure": {"cell": {"a": 7.311, "c": 8.918}, "sites": [["Cs", "1a", 0, 0, 0], ["Cs", "2d", "1/3", "2/3", 0.3239], ["As", "2d", "1/3", "2/3", 0.8124], ["Cl", "3e", 0.5, 0, 0], ["Cl", "6i", 0.1782, 0.8218, 0.6697]], "relaxed_in": "r²SCAN+rVV10", "starting_structure": "a calculated one from the Materials Project"}, "values": {"sites": {"Cs1": {"Vzz_1e21_V_per_m2": 2.2, "asymmetry": 0.0, "isotope": "133Cs", "quadrupole_coupling_size_MHz": 0.182, "highest_NQR_line_MHz": 0.039}, "Cs2": {"Vzz_1e21_V_per_m2": -1.42, "asymmetry": 0.0, "isotope": "133Cs", "quadrupole_coupling_size_MHz": 0.118, "highest_NQR_line_MHz": 0.025}, "As": {"Vzz_1e21_V_per_m2": -4.43, "asymmetry": 0.0, "isotope": "75As", "quadrupole_coupling_size_MHz": 33.3, "highest_NQR_line_MHz": 16.7}, "Cl1": {"Vzz_1e21_V_per_m2": 13.6, "asymmetry": 0.02, "Vzz_axis": "towards a neighbouring As", "isotope": "35Cl", "quadrupole_coupling_size_MHz": 26.9, "highest_NQR_line_MHz": 13.5}, "Cl2": {"Vzz_1e21_V_per_m2": 18.6, "asymmetry": 0.01, "Vzz_axis": "towards a neighbouring As", "isotope": "35Cl", "quadrupole_coupling_size_MHz": 36.7, "highest_NQR_line_MHz": 18.3}}}, "ground_state": {"method": "r²SCAN+rVV10", "program": "dft", "energy_above_hull_meV_per_atom": 0, "magnetic_order": "none"}, "notes_on_the_results": {"notes": ["By Löwdin's projections, Cl1's p orbital along the axis of Vzz holds 1.65 electrons, and the two across it 1.88 each on average; Cl2's p orbital along the axis of Vzz holds 1.55 electrons, and the two across it 1.88 each on average. These counts move charge from anions to cations, so they compare only between sites with like neighbours, and to about 0.03 electron. In our tests such counts followed large changes of a gradient, but not always those of about 10%.", "The remaining notes are on the crystal's structure and ground state.", "The crystal's relaxation began in space group P321 with 14 atoms in the primitive cell, and ended within 0.03 Å of the higher symmetry of space group P-3m1."]}, "run_times": {"this_property": ["r²SCAN+rVV10 single point with electric field gradients (14 atoms, 5×5×5 k-mesh): 16 s on 4 vCPUs (AMD EPYC).", "r²SCAN+rVV10 single point (14 atoms, 5×5×5 k-mesh): 21 s on 4 vCPUs (AMD EPYC).", "Together these used 2.5 vCPU-minutes."]}}